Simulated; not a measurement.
{"property": "how strain changes a point defect's energies", "host": "bcc Ta", "formula": "Ta", "defect": "Al on a site of Ta", "symbol": "Al_Ta", "method": "Plane-wave PAW DFT, in a supercell of 128 sites with 6×6×6 k-points, Methfessel–Paxton smearing of 0.2 eV and the defect's own symmetry, at 0 K and without vibrations, dispersion or spin–orbit coupling. It started on that site and was rattled and relaxed, and no other site was searched. PBEsol relaxed the atoms to 0.005 eV/Å without strain, and to 0.01 at each strain of the series. r²SCAN and RPBE each moved the atoms again, without strain. Each method has its own lattice and elastic constants, and its cutoff's middle is 390 eV in PBEsol, 450 eV in r²SCAN and 390 eV in RPBE. Each relaxed cell was searched for lower electronic states of that symmetry. A strained one starts from the unstrained structure and magnetic order, so another form may come lower under strain. Dipoles come from the stress less the perfect supercell's, averaged over the defect's own symmetry.", "known_error": "On about 4×4×4 k-points the main method (PBEsol, or RPBE in Fe, Co and Ni) missed 63 measured volumes of solutes and vacancies in elemental metals by just over 25% of their mean size on average, with every clear sign right, which narrowly fails a mark that was set beforehand. It was worst in iron and for both vacancies that were checked, whose contractions came out about twice the measured ones. No compound was checked. The series' departures from straight lines depend on the k-mesh, and are unsure.", "definitions": "Strain and stress are positive in tension. The conventional cell's a lies along x and its b in the plane of x and y, and tensors are listed as xx, yy, zz, yz, xz and xy. The elastic dipole is minus the formation energy's slope in the strain, with the atoms' chemical potentials fixed. The relaxation volume is that energy's slope in the pressure, where 1 Å³ is 6.24 meV/GPa. It's the crystal's change of volume at a fixed number of sites. An atom's listed neighbours are only its nearest, and may leave out bonds that are over about a tenth longer. Under biaxial strain the crystal is a film on the named plane with a free face, and under uniaxial stress a bar along the named direction with free sides, both by linear elasticity.", "notes": [], "host_crystal": {"space_group": "Im-3m", "a_b_c_Å": {"PBEsol": [3.281, 3.281, 3.281], "r²SCAN": [3.304, 3.304, 3.304], "RPBE": [3.339, 3.339, 3.339]}, "volume_per_atom_Å3": {"PBEsol": 17.65, "r²SCAN": 18.04, "RPBE": 18.61}, "bulk_modulus_GPa": {"PBEsol": 206, "r²SCAN": 201, "RPBE": 186}, "elastic_constants_in_PBEsol_GPa": {"C11": 286, "C12": 166, "C44": 77}}, "structure_in_PBEsol": {"point_group_within_0.04_Å": "m-3m", "in_words": "One Al has 8 Ta at 2.87 Å, and lies on a site of Ta, which in the perfect crystal has 8 neighbours at a mean 2.84 Å.", "nearest_atoms_Å": ["Al 0.00 0.00 0.00", "Ta 1.65 1.65 -1.65", "Ta -1.65 -1.65 1.65", "Ta -1.65 -1.65 -1.65", "Ta -1.65 1.65 -1.65", "Ta 1.65 1.65 1.65", "Ta 1.65 -1.65 -1.65", "Ta 1.65 -1.65 1.65", "Ta -1.65 1.65 1.65"]}, "Bader_charges_and_volumes_in_PBEsol": "Al +0.12 e and 14.3 Å³", "elastic_dipole_eV": {"PBEsol": [-2.3, -2.3, -2.3, 0.0, 0.0, 0.0], "r²SCAN": [-2.6, -2.6, -2.6, 0.0, 0.0, 0.0], "RPBE": [-2.4, -2.4, -2.4, 0.0, 0.0, 0.0]}, "relaxation_volume_Å3": {"PBEsol": -1.8, "r²SCAN": -2.1, "RPBE": -2.1}, "slopes_of_the_formation_energy": {"meV_per_%_of_biaxial_strain": {"(1 1 0)": {"PBEsol": 22, "r²SCAN": 25, "RPBE": 24}}, "meV_per_%_of_strain_under_uniaxial_stress": {"[1 0 0]": {"PBEsol": 6, "r²SCAN": 7, "RPBE": 6}}}, "agreement_of_the_methods": "Each of the defect's volumes and slopes has 3 methods. Of the 2 that aren't close to zero, they agree on every sign, and their range is a median 13% of the largest size.", "series_in_PBEsol": {"hydrostatic_pressure": {"volume_change_%": [-1.5, 0.0, 1.5], "pressure_GPa": [3.18, 0.0, -3.0], "defect": {"change_in_formation_energy_meV": [-37, 0, 32], "mean_distance_from_Al_to_its_8_nearest_Ta_Å": [2.846, 2.865, 2.884]}}, "biaxial_strain_on_(1 1 0)": {"strain_%": [-2.0, -1.0, 0.0, 1.0, 2.0], "stress_GPa": [-6.45, -3.11, 0.0, 2.81, 5.25], "volume_change_per_unit_strain": 0.96, "defect": {"change_in_formation_energy_meV": [-81, -31, 0, 14, 15], "mean_distance_from_Al_to_its_8_nearest_Ta_Å": [2.839, 2.852, 2.865, 2.876, 2.886]}}, "uniaxial_stress_along_[1 0 0]": {"strain_%": [-1.0, 0.0, 1.0], "stress_GPa": [-1.66, 0.0, 1.61], "volume_change_per_unit_strain": 0.26, "defect": {"change_in_formation_energy_meV": [-11, 0, 2], "mean_distance_from_Al_to_its_8_nearest_Ta_Å": [2.861, 2.865, 2.868]}}}, "run_times": ["PBEsol relaxation, in the DFT code (128 atoms): 75 s on 32 vCPUs (AMD EPYC).", "PBEsol relaxation and search for lower states of the perfect supercell, in the DFT code (128 atoms): 123 s on 32 vCPUs (AMD EPYC).", "PBEsol relaxation and search for lower states, in the DFT code (128 atoms): 677 s on 32 vCPUs (AMD EPYC).", "PBEsol relaxations and searches for lower states under strain of the perfect supercell, in the DFT code, 3 runs (128 atoms): 315 to 1,614 s each on 32 vCPUs (AMD EPYC).", "PBEsol relaxations and searches for lower states under strain, in the DFT code, 3 runs (128 atoms): 1,281 to 2,947 s each on 32 vCPUs (AMD EPYC, Intel Xeon).", "r²SCAN relaxation and search for lower states of the perfect supercell, in the DFT code (128 atoms): 304 s on 32 vCPUs (AMD EPYC).", "r²SCAN relaxation and search for lower states, in the DFT code (128 atoms): 1,025 s on 32 vCPUs (AMD EPYC).", "RPBE relaxation and search for lower states of the perfect supercell, in the DFT code (128 atoms): 116 s on 32 vCPUs (AMD EPYC).", "RPBE relaxation and search for lower states, in the DFT code (128 atoms): 830 s on 32 vCPUs (AMD EPYC)."]}